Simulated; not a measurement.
{"formula": "MgIn2Sn", "space_group": "P4mm", "property": "surface energy and work function", "of": {"face": "(1 0 0)", "termination": "half a plane of InSn, with MgIn at 1.64 Å beneath it as cut"}, "method": {"name": "r²SCAN on a slab", "program": "dft"}, "notes": ["The cut leaves half of one plane on each side, and a face that ends in a whole plane can have very different values.", "The cut breaks 13.1 In–In (3.28 to 3.39 Å), 6.6 In–Sn (3.46 Å), 6.6 Mg–In (3.15 Å), 6.6 Mg–Sn (3.15 Å), 3.3 Mg–Mg (3.28 Å) and 3.3 Sn–Sn (3.28 Å) bonds per nm², for the two new faces together.", "The slab is bare and stoichiometric. A learned potential (PET-OMat) chose its cut and starting positions, from which r²SCAN relaxed it.", "The values leave out spin–orbit coupling.", "The remaining notes are on the crystal's structure and ground state.", "r²SCAN puts grey tin, the reference for Sn, about 0.1 eV per atom too far below white tin, the metal (against the real difference in Mehl et al., arXiv:2010.07168). So a metal's formation energy can be about 0.1 eV too high for each Sn atom, as our fit to measured intermetallics also finds, with a wide scatter. That changes its energy above the hull only where elemental Sn is a competing phase."], "caution": "Some of these results are doubtful; see the notes after them.", "values": {"surface_energy_J_per_m2": null, "work_function_eV": null}, "structure": {"cell": {"a": 3.281, "c": 9.302}, "sites": [["Mg", "1a", 0, 0, 0], ["In", "1a", 0, 0, 0.5047], ["In", "1b", 0.5, 0.5, 0.7701], ["Sn", "1b", 0.5, 0.5, 0.2285]], "relaxed_in": "r²SCAN", "starting_structure": "a calculated one from the Alexandria database", "slab": {"atoms": 40, "thickness_A": 16.4, "surface_cell": {"a": 3.28, "b": 18.6, "gamma": 90.0}}}, "ground_state": {"method": "r²SCAN", "program": "dft", "energy_above_hull_meV_per_atom": 90, "magnetic_order": "none"}, "notes_on_the_results": {"notes": ["More than 3.5 Å below the face, neighbouring atoms move 1.4 Å against each other as the slab relaxes, so it may no longer be a piece of this crystal. So its figures are unreliable, and none is given as a value."], "on_the_method": {"known_error": "None applies, since it gives no value."}}, "run_times": {"this_property": ["The learned potential PET-OMat, first guess at the structure, which DFT may not use (4 atoms): 10 s on 4 vCPUs (AMD EPYC).", "The learned potential PET-OMat, screening and relaxations of candidate slabs, 3 runs (at most 112 atoms): from 46 s (1 face) to 3.8 min (14 faces) on 16 vCPUs, summing to 5.5 min.", "r²SCAN relaxation in a fixed cell, 2 runs (8 atoms, 121 k-points, cell with vacuum, 4 steps): 14 to 15 s each on 4 vCPUs (Intel Xeon).", "r²SCAN relaxation in a fixed cell, 4 runs (cell with vacuum): from 47 s (20 atoms, 44 k-points, 4 steps) to 3.0 min (40 atoms, 22 k-points, 8 steps) on 16 vCPUs (Intel Xeon), summing to 6.2 min.", "r²SCAN single point, 6 runs: from 18 s (4 atoms, 2,023 k-points) to 68 s (8 atoms, 1,020 k-points) on 4 vCPUs (Intel Xeon), summing to 4.0 min.", "r²SCAN single point, 4 runs (cell with vacuum): from 29 s (20 atoms, 102 k-points) to 52 s (40 atoms, 51 k-points) on 16 vCPUs (AMD EPYC), summing to 2.8 min.", "Together these used 4.2 vCPU-hours.", "These runs were for 6 cuts of its faces together."]}}